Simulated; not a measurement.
{"formula": "Pt2RhAl", "space_group": "Fmmm", "property": "orbital make-up of the electronic states", "method": {"name": "r²SCAN, with Löwdin's projections of the states", "program": "our DFT code", "known_error": "In our tests on 61 crystals, our DFT code and VASP agreed within 0.05 eV on a centre and 1 point on a share nine times in ten, but another choice of orbitals often changes a share by 10 to 60% of itself, and typically moves a centre by 0.1 eV, or by 0.3 for an early metal's d and 0.7 for a metal's p."}, "notes": ["Our DFT code projects the states on free atoms' orbitals, made orthogonal by Löwdin's method, and our own script averages over energy, so counts and shares are approximate.", "A shell's centre is the mean energy of the middle 80% of its filled states, over all its element's atoms, and its marks are the means around their 10% and 90% points. Its count includes its share of the bonds, so a formally empty shell has one too.", "Energies are from the Fermi level, and states are counted down to −12 eV, or −17 for Al 3p. A shell may have gaps between its marks, so its centre is a mean and needn't be a level. Weight in a distant band can pull a mark far out, and the centre too.", "Densities of states are of both spins, and are converged to about 5%, except beside narrow peaks and in dips. Those at the Fermi level are averaged over about 0.1 eV, so beside a steep edge they take in its tail.", "The rest of the states lies in shells that aren't named, such as most elements' outer s, or in no orbital, as between the atoms. Most metals' empty p shells aren't projected on, so their neighbours' counts and shares take in part of that weight.", "These states are calculated without spin–orbit coupling, which would split Pt 5d."], "structure": {"cell": {"a": 7.433, "b": 7.668, "c": 8.078}, "sites": [["Pt", "8f", 0.25, 0.25, 0.25], ["Pt", "8h", 0, 0.1973, 0], ["Rh", "8g", 0.3076, 0, 0], ["Al", "8i", 0, 0, 0.2484]], "relaxed_in": "r²SCAN", "starting_structure": "a calculated one from the Alexandria database"}, "values": {"filled_shells": {"Pt 5d": {"electrons_per_atom": 8.9, "centre_eV": -3.59, "lower_mark_eV": -5.9, "upper_mark_eV": -1.1}, "Rh 4d": {"electrons_per_atom": 8.3, "centre_eV": -2.58, "lower_mark_eV": -5.4, "upper_mark_eV": -0.6}, "Al 3p": {"electrons_per_atom": 2.1, "centre_eV": -4.51, "lower_mark_eV": -7.4, "upper_mark_eV": -1.4}}, "states_at_the_fermi_level_per_eV_per_atom": 0.58, "mean_states_per_eV_per_atom_in_ranges_from_the_fermi_level": {"−1.5 to 0 eV": 1.0, "−0.3 to 0 eV": 0.78, "0 to 0.3 eV": 0.51, "0 to 1.5 eV": 0.37}, "shares_at_the_fermi_level_percent": {"Pt 5d": 44, "Rh 4d": 42, "Al 3p": 6, "the rest": 8}, "states_at_the_fermi_level_per_eV_per_atom_of_its_element": {"Pt 5d": 0.51, "Rh 4d": 0.99, "Al 3p": 0.14}}, "ground_state": {"method": "r²SCAN", "program": "our DFT code", "energy_above_hull_meV_per_atom": 9, "magnetic_order": "none"}, "notes_on_the_results": {"notes": ["Within 1.5 eV of the Fermi level the density of states, per eV and atom and averaged over about 0.1 eV, is highest (1.26) at −0.95 eV. Within 1.5 eV of the Fermi level it is lowest (0.14) at +1.15 eV."]}, "run_times": {"this_property": ["Our DFT code, r²SCAN single point with density of states (8 atoms, 9×9×9 k-mesh, 16×16×16 k-mesh for the density of states): 20 s on 16 vCPUs (AMD EPYC)."]}}